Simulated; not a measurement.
{"formula": "Cu2Sc2O5", "space_group": "Pna2_1", "property": "a calculation that gave no result", "of": {"calculation": "magnetocrystalline anisotropy", "settings": {"functional": "r2SCAN", "self-consistent": false}}, "method": {"name": "magnetocrystalline anisotropy, for the crystal as relaxed in r²SCAN", "program": "dft"}, "notes": ["The remaining notes are on the crystal's structure and ground state.", "r²SCAN can choose the wrong magnetic order, or give one to a crystal that really has none."], "caution": "The crystal's structure or ground state is in some doubt; see the notes after the results.", "structure": {"cell": {"a": 10.439, "b": 3.217, "c": 12.016}, "sites": [["Cu", "4a", 0.0095, 0.1556, 0], ["Cu", "4a", 0.2398, 0.3517, 0.1099], ["Sc", "4a", 0.0397, 0.2829, 0.7202], ["Sc", "4a", 0.2105, 0.2831, 0.3902], ["O", "4a", 0.0682, 0.2158, 0.1546], ["O", "4a", 0.0799, 0.7736, 0.3574], ["O", "4a", 0.1247, 0.2103, 0.555], ["O", "4a", 0.1703, 0.7857, 0.7524], ["O", "4a", 0.1812, 0.2898, 0.9549]], "relaxed_in": "r²SCAN", "starting_structure": "a measured one from the Crystallography Open Database"}, "ground_state": {"method": "r²SCAN", "program": "dft", "energy_above_hull_meV_per_atom": 40, "magnetic_order": "antiferromagnetic"}, "notes_on_the_results": {"notes": ["The anisotropy is not settled, since the spins' response to spin–orbit coupling comes out unstable. An unstable response may be the method's fault, or the calculated collinear order may be no minimum.", "The remaining notes are on the crystal's structure and ground state.", "Without a U, the gap in r²SCAN of a compound with moments on an open d shell can be several times too narrow."]}, "run_times": {"this_calculation": ["r²SCAN single point with force-theorem magnetic anisotropy, stopped by an error, 3 runs (36 atoms, 24 k-points, spin-polarised): 1.9 to 3.8 min each on 16 vCPUs, summing to 8.2 min."]}}